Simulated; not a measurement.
{"material": "MoS₂ on In₂Se₃-tet", "family": "stacked monolayers of unlike semiconductors", "design": {"first": "In2Se3-tet", "second": "MoS2"}, "what": "The band offsets of one monolayer on another. The barrier for an electron is the second sheet's conduction edge less the first's, and for a hole the first's valence edge less the second's. Where a sheet's two faces are of different elements, the one named last faces the other sheet. A polar sheet's free structure may be given either way up. No sheet's stability was tested. Structures are Cartesian, in Å.", "method": "Each free sheet is relaxed in r²SCAN+rVV10 within its structure type, after a rough relaxation in PBEsol. Its band edges against the vacuum are HSE06's, with r²SCAN's shift by spin–orbit coupling. A slightly strained common cell, relaxed in r²SCAN+rVV10, adds the dipole that joining makes. It stands for a twisted or incommensurate stack, on which the spacing and binding depend. The sheets' mixing of states and screening of each other are left out, as are excitons, and an alloy is one ordered cell. All is in VASP, without spin polarisation.", "check_against_measurements": {"summary": "No barrier for electrons was scored against a measurement in this family. Five between dichalcogenides of Mo, W or Pt were missed by 0.07 eV on average (Baranowski 2017, Li 2021, Catanzaro 2023, Zhao 2024, Zhang 2025). The one that was found for another sheet, from MoS₂ into BN, is converted from two measurements for holes that disagree (Xing 2020, Huberich 2026), and the calculation is 1.3 eV under their mean. The barrier for holes failed its check, mostly through doubtful measurements that it missed by up to 2.8 eV, as from WSe₂ into SnS₂ (Zribi 2019). It was 0.4 to 0.5 eV too small into BN from three dichalcogenides (Ulstrup 2019, Sushko 2020, Magorrian 2022), and 0.4 too large from MoSe₂ into PbI₂ (Xiao 2020). From WS₂ into GaS it is 0.97 eV, against 0.58 for stoichiometric GaS and 0.92 for a sulphur-poor film (Lu 2021). The least change below is a guess from those misses. No binding energy was checked.", "properties": {"barrier for electrons": {"bar": "unchecked", "least_change_taken_as_resolved": "0.6 eV"}}, "failed": {"barrier for holes": "an error in a change of 1.12 eV, against a bar of 0.35 and 1.07 for predicting no change, mostly through three doubtful measurements among nine"}}, "caution": "Some of these results are doubtful; see the notes after them.", "first": {"name": "In2Se3-tet", "formula": "In2Se3", "structure_type": "the polar α form, whose octahedral In is nearer the other sheet for oct, and whose tetrahedral In for tet", "edges_against_the_facing_vacuum_eV": {"r2SCAN": {"valence": -5.31, "conduction": -4.104}, "HSE06": {"valence": -5.556, "conduction": -3.999}, "HSE06_with_spin_orbit_shift": {"valence": -5.501, "conduction": -3.997}}, "edges_in_this_cell's_zone": ["Γ", "Γ"], "gap_eV": 1.504, "least_direct_gap_eV": 1.504, "vacuum_rise_from_far_to_facing_side_eV": -1.433, "before_relaxing": {"symbols": ["Se", "In", "Se", "In", "Se"], "cell": [[4.0348, 0.0, 0.0], [-2.0174, 3.494239, 0.0], [0.0, 0.0, 20.217328]], "positions": [[0.0, 0.0, 7.0], [0.0, 2.329493, 8.199109], [0.0, 2.329493, 10.819109], [2.0174, 1.164746, 12.018218], [0.0, 0.0, 13.217328]]}, "relaxed": {"symbols": ["Se", "In", "Se", "In", "Se"], "cell": [[4.032916, 0.0, 0.0], [-2.016458, 3.492607, 0.0], [0.0, 0.0, 20.744168]], "positions": [[0.0, 0.0, 7.0], [-0.0, 2.328405, 8.237844], [-0.0, 2.328405, 10.748834], [2.016458, 1.164202, 12.42927], [0.0, 0.0, 13.744168]]}}, "second": {"name": "MoS2", "formula": "MoS2", "structure_type": "trigonal prisms, like MoS₂", "edges_against_the_facing_vacuum_eV": {"r2SCAN": {"valence": -6.111, "conduction": -4.344}, "HSE06": {"valence": -6.361, "conduction": -4.207}, "HSE06_with_spin_orbit_shift": {"valence": -6.286, "conduction": -4.212}}, "edges_in_this_cell's_zone": ["K", "K"], "gap_eV": 2.074, "least_direct_gap_eV": 2.074, "vacuum_rise_from_far_to_facing_side_eV": 0.0, "before_relaxing": {"symbols": ["S", "Mo", "S"], "cell": [[3.1571, 0.0, 0.0], [-1.57855, 2.734129, 0.0], [0.0, 0.0, 17.153204]], "positions": [[-0.0, 1.822753, 7.0], [0.0, 0.0, 8.576602], [-0.0, 1.822753, 10.153204]]}, "relaxed": {"symbols": ["S", "Mo", "S"], "cell": [[3.174149, 0.0, 0.0], [-1.587075, 2.748894, 0.0], [0.0, 0.0, 17.111484]], "positions": [[-0.0, 1.832596, 7.0], [-0.0, 0.0, 8.555742], [-0.0, 1.832596, 10.111484]]}}, "alignment": "type II, with electrons in MoS₂ and holes in In₂Se₃-tet, 1.33 eV apart", "barriers_from_first_into_second_eV": {"electron": -0.177, "hole": 0.747}, "stack": {"principal_strains": [[0.0208, 0.0208], [-0.0196, -0.0196]], "spacing_A": 3.446, "rigid_binding_meV_per_A2": 14.59, "rise_of_second_sheet_by_the_dipole_eV": 0.038, "before_relaxing": {"symbols": ["Se", "In", "Se", "In", "Se", "Se", "In", "Se", "In", "Se", "Se", "In", "Se", "In", "Se", "Se", "In", "Se", "In", "Se", "S", "Mo", "S", "S", "Mo", "S", "S", "Mo", "S", "S", "Mo", "S", "S", "Mo", "S", "S", "Mo", "S", "S", "Mo", "S"], "cell": [[8.233596, 0.0, 0.0], [-4.116797, 7.130503, 0.0], [0.0, 0.0, 27.194652]], "positions": [[0.0, 0.0, 13.744168], [0.0, 2.376835, 12.506324], [0.0, 2.376835, 9.995334], [2.058399, 1.188417, 8.314898], [0.0, 0.0, 7.0], [-2.058399, 3.565251, 13.744168], [-2.058398, 5.942086, 12.506324], [-2.058398, 5.942086, 9.995334], [1e-06, 4.753668, 8.314898], [-2.058399, 3.565251, 7.0], [4.116798, 0.0, 13.744168], [4.116798, 2.376835, 12.506324], [4.116798, 2.376835, 9.995334], [6.175197, 1.188417, 8.314898], [4.116798, 0.0, 7.0], [2.058399, 3.565251, 13.744168], [2.0584, 5.942086, 12.506324], [2.0584, 5.942086, 9.995334], [4.116799, 4.753668, 8.314898], [2.058399, 3.565251, 7.0], [3.838684, 0.849096, 20.194652], [5.603026, 1.188643, 18.63891], [3.838684, 0.849096, 17.083168], [3.25057, 3.905025, 20.194652], [5.014913, 4.244573, 18.63891], [3.25057, 3.905025, 17.083168], [0.898114, 1.867739, 20.194652], [2.662456, 2.207286, 18.63891], [0.898114, 1.867739, 17.083168], [2.662457, 6.960955, 20.194652], [0.31, 0.17, 18.63891], [2.662457, 6.960955, 17.083168], [0.31, 4.923669, 20.194652], [2.074343, 5.263216, 18.63891], [0.31, 4.923669, 17.083168], [6.19114, 2.886382, 20.194652], [-0.278114, 3.22593, 18.63891], [6.19114, 2.886382, 17.083168], [-2.630569, 5.942312, 20.194652], [-0.866227, 6.281859, 18.63891], [-2.630569, 5.942312, 17.083168]]}, "relaxed": {"symbols": ["Se", "In", "Se", "In", "Se", "Se", "In", "Se", "In", "Se", "Se", "In", "Se", "In", "Se", "Se", "In", "Se", "In", "Se", "S", "Mo", "S", "S", "Mo", "S", "S", "Mo", "S", "S", "Mo", "S", "S", "Mo", "S", "S", "Mo", "S", "S", "Mo", "S"], "cell": [[8.233596, 0.0, 0.0], [-4.116797, 7.130503, 0.0], [0.0, 0.0, 27.264523]], "positions": [[0.003771, 0.00075, 13.665933], [0.000377, 2.37556, 12.46424], [-0.000757, 2.376281, 9.944837], [2.058322, 1.187762, 8.279807], [-0.000115, 6.7e-05, 7.0], [6.173494, 3.573985, 13.649567], [-2.059275, 5.944902, 12.459413], [-2.058367, 5.943611, 9.941757], [-9e-06, 4.753567, 8.279595], [6.174962, 3.565032, 7.001046], [4.121023, -0.007489, 13.655327], [4.114559, 2.376096, 12.466649], [4.11627, 2.376258, 9.946514], [6.175942, 1.188208, 8.279324], [4.117601, -3.3e-05, 7.001021], [2.052505, 3.561848, 13.66459], [2.061681, 5.940463, 12.4654], [2.060302, 5.941107, 9.945513], [4.116804, 4.75416, 8.279661], [2.058505, 3.564921, 7.001444], [3.833874, 0.84842, 20.263157], [5.60132, 1.187709, 18.691403], [3.838064, 0.856525, 17.114727], [3.250194, 3.908559, 20.258802], [5.017523, 4.244798, 18.684368], [3.258123, 3.904361, 17.107076], [0.89573, 1.865011, 20.257118], [2.660722, 2.209616, 18.684285], [0.898813, 1.868959, 17.098368], [2.665595, 6.958059, 20.257443], [0.309547, 0.16994, 18.67439], [2.655693, 6.965004, 17.103348], [0.310865, 4.924231, 20.255208], [2.073952, 5.263346, 18.677345], [0.306546, 4.922439, 17.097985], [6.193899, 2.887618, 20.264523], [-0.277223, 3.224955, 18.68127], [6.189925, 2.878482, 17.118337], [-2.630707, 5.945325, 20.254755], [-0.866371, 6.28244, 18.679143], [-2.627703, 5.939868, 17.097508]]}}, "notes_on_the_results": {"warnings": ["One barrier is too near zero for this method to settle the type of alignment."]}, "run_times": ["r²SCAN+rVV10 relaxation of a free sheet in VASP, on 8×8 k-points (5 atoms): 721 s on 16 vCPUs (AMD EPYC).", "r²SCAN and HSE06 bands of a free sheet in VASP, on 12×12 k-points (5 atoms): 525 s on 16 vCPUs (Intel Xeon).", "r²SCAN bands of a free sheet with spin–orbit coupling in VASP, on 24×24 k-points (5 atoms): 746 s on 16 vCPUs (AMD EPYC).", "r²SCAN+rVV10 relaxation of a free sheet in VASP, on 10×10 k-points (3 atoms): 214 s on 16 vCPUs (AMD EPYC).", "r²SCAN and HSE06 bands of a free sheet in VASP, on 18×18 k-points (3 atoms): 207 s on 16 vCPUs (AMD EPYC).", "r²SCAN bands of a free sheet with spin–orbit coupling in VASP, on 36×36 k-points (3 atoms): 238 s on 16 vCPUs (AMD EPYC).", "r²SCAN+rVV10 search for the stack's spacing in VASP, on 3×3 k-points (41 atoms): 1,087 s on 16 vCPUs (AMD EPYC).", "r²SCAN+rVV10 relaxation of the stack in VASP, on 3×3 k-points (41 atoms): 1,686 s on 16 vCPUs (AMD EPYC).", "r²SCAN+rVV10 energy and dipole of the stack in VASP, on 3×3 k-points (41 atoms): 1,070 s on 16 vCPUs (AMD EPYC).", "r²SCAN+rVV10 energy and dipole of the stack's lower sheet in VASP, on 3×3 k-points (20 atoms): 910 s on 16 vCPUs (AMD EPYC).", "r²SCAN+rVV10 energy and dipole of the stack's upper sheet in VASP, on 3×3 k-points (21 atoms): 401 s on 16 vCPUs (AMD EPYC)."]}